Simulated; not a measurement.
{"formula": "AgPS", "space_group": "Pnma", "property": "spin–orbit splittings at the band edges", "method": {"name": "r²SCAN with spin–orbit coupling", "program": "dft", "known_error": "In our tests on 11 semiconductors with no atom heavier than tellurium, r²SCAN's split-off energies were typically 5% under the measured ones (in Carrier and Wei, arXiv:cond-mat/0403409), while its gaps are usually too narrow, and its spin splittings have had only one test against measurement (Sakano et al., arXiv:1205.3005)."}, "notes": ["The bands, and so the gap, were made self-consistent with spin–orbit coupling, with no atom moved.", "The crystal has an inversion, which with time reversal keeps every level twofold, so no band's spins are split.", "Coordinates of k are in the reciprocal axes of the conventional cell.", "The remaining notes are on the crystal's structure and ground state.", "r²SCAN puts Cu's and Ag's filled d levels too high, so such a compound's gap is typically 0.6 to 1.1 eV too narrow, and can close."], "structure": {"cell": {"a": 11.992, "b": 3.542, "c": 5.877}, "sites": [["Ag", "4c", 0.1468, 0.25, 0.0913], ["P", "4c", 0.0013, 0.25, 0.3738], ["S", "4c", 0.3428, 0.25, 0.2666]], "relaxed_in": "r²SCAN", "starting_structure": "a calculated one from the Alexandria database"}, "values": {"r²SCAN_gap_without_the_coupling_eV": 0.36, "r²SCAN_gap_with_the_coupling_eV": 0.36, "valence_top_at": "Γ", "conduction_bottom_at": "near k = (0.14, 0, 0.39)", "valence_spin_splitting_meV": 0, "valence_spin_splitting_coefficient_α_eV_Å": 0, "conduction_spin_splitting_meV": 0, "conduction_spin_splitting_coefficient_α_eV_Å": 0}, "ground_state": {"method": "r²SCAN", "program": "dft", "energy_above_hull_meV_per_atom": 35, "magnetic_order": "none"}, "notes_on_the_results": {"notes": ["Without the coupling, neither edge is a threefold level that lies clear of the other bands, so no split-off energy is given."]}, "run_times": {"this_property": ["r²SCAN+SOC single point with band energies (12 atoms, 64 k-points, with a search for the band edges over many further k-points): 2.9 min on 16 vCPUs (AMD EPYC)."]}}